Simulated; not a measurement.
{"material": "Y(0001) on HfC(110) (rock salt structure)", "family": "metal films on conducting carbides and nitrides", "design": {"metal": "Y(0001)", "substrate": "HfC(110)"}, "interface": "Y(0001) on HfC(110) (rock salt structure)", "metal_structure": "hcp", "model": "A clean film on a clean face, at 0 K. It is strained to a common cell with at least six of its atoms to a layer, and never to a smaller one or a multiple of that, even where the two lattices match, so it usually meets the face at many different sites. The work of adhesion is the work to part them, or twice the metal's surface energy if that is less. The contact angle follows from it by the Young–Dupré equation.", "method": "r²SCAN+rVV10 with PAW, in the DFT code. The learned potential PET-MAD searched for the face's reconstruction and the film's placing, and DFT relaxed the lowest that it found, with the ceramic's lower half held and the film's outer layers rigid. There is no dipole correction. The film was laid on two reconstructions. The first is from a search of the face's smallest cell, and the second is the lowest that fits this cell from further searches, of larger cells too. The work is counted from the more stable interface, which is the first, to the lower of the two bare slabs and of the two free films. The structures, the distances and the work before the sides relax are that interface's. The ceramic's surface energy is that of the lowest reconstruction that PET-MAD found in short searches of the face's smallest cell and of larger ones, by r²SCAN+rVV10, with its own PAW datasets and a smooth cutoff centred on 390 eV. It was relaxed on the slab's top, and the underside's share was taken off, so that the value is for a slab with it on both faces. A longer search might lower it. Each material's crystal, the ceramic's surface energy and the metal's were calculated once beforehand, and aren't among this design's timed runs. The crystals are from the DFT code, and a surface energy whose method isn't given above is from the DFT code.", "check_against_measurements": {"summary": "The work of adhesion was compared with published wetting, mostly read at second hand (Samsonov 1980, Xiao 1996, Nicholas 1998, Frage 2002, and others). Nearly all is of liquid drops, whose works were divided by 0.78, the median ratio of the liquids' measured tensions to the calculated surface energies. Only six pairs on these crystals were scored, too few for a verdict. Changes between Ag, Cu, Co and Ni on TiN were 0.89 J/m² off, against 1.68 for predicting none. The one change of substrate was 2.7 J/m² off, against a single doubtful angle for Co on ZrN, so the least change is supported only for a change of metal. On TiN and TiC, Ag, Cu, Co and Sn came out 0.5 to 1.2 J/m² too high. Pairs that reacted in the laboratory or were disputed were left out, though some are allowed here, such as Co on TiC. The angle was not scored, and the height is unchecked. Those six are all on the rock salt structure. Two that were found later, Cu on Mo₂C and Ag on Ti₂SnC, were missed by 0.1 and 0.2 J/m². The second was calculated to wet fully, so its value is just twice silver's surface energy. The other structures are unchecked, as are films of Sb, Bi and compounds.", "properties": {"work of adhesion": {"bar": "missed, with an error in a change of 1.30 J/m² where at most 0.45 was allowed, on 4 independent changes where 8 were needed", "least_change_taken_as_resolved": "1.5 J/m²"}}}, "caution": "Some of these results are doubtful; see the notes after them.", "work_of_adhesion_J_per_m2": 2.42, "work_to_part_J_per_m2": 4.01, "work_to_part_before_sides_relax_J_per_m2": 5.09, "work_to_part_by_PET_MAD_J_per_m2": null, "given_back_as_sides_relax_J_per_m2": null, "contact_angle_degrees": 0, "metal_surface_energy_J_per_m2": 1.21, "ceramic_surface_energy_mean_of_both_faces_J_per_m2": 3.9, "first_layer_above_highest_ceramic_atom_angstrom": 2.02, "first_layer_to_nearest_ceramic_atom": {"Y–C": {"least_angstrom": 2.39, "mean_angstrom": 2.76, "film_atoms": 8, "film_atoms_near_the_least": 6, "near_means_within_angstrom": 0.35}, "Y–Hf": {"least_angstrom": 3.11, "mean_angstrom": 3.24, "film_atoms": 8, "film_atoms_near_the_least": 8, "near_means_within_angstrom": 0.35}}, "in_the_top_angstrom_of_a_cell_of_the_bare_face": "1 C and 1 Hf, for the reconstruction under the film", "area_angstrom2": 91.0, "film_principal_strains": [0.0311, -0.0529], "angle_as_laid_between_film_shortest_in_plane_bond_and_face_shortest_repeat_degrees": 27.9, "k_mesh": [4, 2, 1], "structure_relaxed_by_PET_MAD": {"cell_angstrom": [[6.548, 0.0, 0.0], [0.0, 13.891, 0.0], [0.0, 0.0, 28.41]], "elements": ["C", "C", "C", "C", "C", "C", "Hf", "Hf", "Hf", "Hf", "Hf", "Hf", "C", "C", "C", "C", "C", "C", "Hf", "Hf", "Hf", "Hf", "Hf", "Hf", "C", "C", "C", "C", "C", "C", "Hf", "Hf", "Hf", "Hf", "Hf", "Hf", "C", "C", "C", "C", "C", "C", "Hf", "Hf", "Hf", "Hf", "Hf", "Hf", "C", "C", "C", "C", "C", "C", "Hf", "Hf", "Hf", "Hf", "Hf", "Hf", "Y", "Y", "Y", "Y", "Y", "Y", "Y", "Y", "Y", "Y", "Y", "Y", "Y", "Y", "Y", "Y", "Y", "Y", "Y", "Y", "Y", "Y", "Y", "Y", "Y", "Y", "Y", "Y", "Y", "Y", "Y", "Y"], "positions_angstrom": [[0.0, 2.315, 5.5], [0.0, 6.945, 5.5], [0.0, 11.575, 5.5], [3.274, 2.315, 5.5], [3.274, 6.945, 5.5], [3.274, 11.575, 5.5], [6.548, 0.001, 5.58], [6.548, 4.631, 5.58], [6.548, 9.261, 5.58], [3.274, 0.001, 5.58], [3.274, 4.631, 5.58], [3.274, 9.261, 5.58], [1.637, 0.001, 7.022], [1.637, 4.631, 7.022], [1.637, 9.261, 7.022], [4.911, 0.001, 7.022], [4.911, 4.631, 7.022], [4.911, 9.261, 7.022], [1.637, 2.316, 7.056], [1.637, 6.946, 7.056], [1.637, 11.576, 7.056], [4.912, 2.316, 7.056], [4.912, 6.946, 7.056], [4.912, 11.576, 7.056], [0.0, 2.315, 8.716], [0.0, 6.945, 8.716], [0.0, 11.576, 8.716], [3.274, 2.315, 8.716], [3.274, 6.945, 8.716], [3.274, 11.576, 8.716], [0.0, 0.0, 8.716], [0.0, 4.63, 8.716], [0.0, 9.26, 8.716], [3.274, 0.0, 8.716], [3.274, 4.63, 8.716], [3.274, 9.26, 8.716], [1.644, 0.006, 10.389], [1.635, 4.628, 10.336], [1.636, 9.253, 10.372], [4.91, 0.006, 10.371], [4.91, 4.631, 10.336], [4.918, 9.253, 10.389], [1.638, 2.304, 10.367], [1.635, 6.941, 10.357], [1.64, 11.591, 10.392], [4.909, 2.32, 10.357], [4.912, 6.958, 10.367], [4.913, 11.562, 10.394], [-0.019, 2.344, 12.071], [0.005, 6.911, 12.057], [-0.005, 11.577, 12.072], [3.278, 2.349, 12.055], [3.255, 6.917, 12.07], [3.27, 11.575, 12.071], [-0.015, 0.017, 11.855], [-0.004, 4.632, 11.794], [0.037, 9.238, 11.887], [3.311, 0.023, 11.887], [3.272, 4.628, 11.794], [3.259, 9.244, 11.856], [8.182, 2.257, 13.808], [11.746, 0.135, 14.876], [8.175, 6.291, 13.824], [11.448, 2.966, 13.823], [8.459, 9.125, 14.88], [11.454, 7.004, 13.808], [8.178, 12.03, 13.837], [11.452, 11.116, 13.842], [9.356, 3.786, 17.063], [12.594, 2.051, 17.317], [9.316, 7.209, 17.319], [12.634, 5.482, 17.059], [9.486, 10.868, 17.33], [12.443, 8.916, 17.052], [9.173, 0.348, 17.045], [12.752, 12.29, 17.328], [8.151, 2.031, 20.068], [11.425, 0.295, 20.068], [8.151, 5.504, 20.068], [11.425, 3.767, 20.068], [8.151, 8.976, 20.068], [11.425, 7.24, 20.068], [8.151, 12.449, 20.068], [11.425, 10.713, 20.068], [9.242, 3.767, 22.91], [12.516, 2.031, 22.91], [9.242, 7.24, 22.91], [12.516, 5.504, 22.91], [9.242, 10.713, 22.91], [12.516, 8.976, 22.91], [9.242, 0.295, 22.91], [12.516, 12.449, 22.91]]}, "structure_relaxed_by_DFT": {"cell_angstrom": [[6.548, 0.0, 0.0], [0.0, 13.891, 0.0], [0.0, 0.0, 28.41]], "elements": ["C", "C", "C", "C", "C", "C", "Hf", "Hf", "Hf", "Hf", "Hf", "Hf", "C", "C", "C", "C", "C", "C", "Hf", "Hf", "Hf", "Hf", "Hf", "Hf", "C", "C", "C", "C", "C", "C", "Hf", "Hf", "Hf", "Hf", "Hf", "Hf", "C", "C", "C", "C", "C", "C", "Hf", "Hf", "Hf", "Hf", "Hf", "Hf", "C", "C", "C", "C", "C", "C", "Hf", "Hf", "Hf", "Hf", "Hf", "Hf", "Y", "Y", "Y", "Y", "Y", "Y", "Y", "Y", "Y", "Y", "Y", "Y", "Y", "Y", "Y", "Y", "Y", "Y", "Y", "Y", "Y", "Y", "Y", "Y", "Y", "Y", "Y", "Y", "Y", "Y", "Y", "Y"], "positions_angstrom": [[0.0, 2.315, 5.5], [0.0, 6.945, 5.5], [0.0, 11.575, 5.5], [3.274, 2.315, 5.5], [3.274, 6.945, 5.5], [3.274, 11.575, 5.5], [6.548, 0.001, 5.58], [6.548, 4.631, 5.58], [6.548, 9.261, 5.58], [3.274, 0.001, 5.58], [3.274, 4.631, 5.58], [3.274, 9.261, 5.58], [1.637, 0.001, 7.022], [1.637, 4.631, 7.022], [1.637, 9.261, 7.022], [4.911, 0.001, 7.022], [4.911, 4.631, 7.022], [4.911, 9.261, 7.022], [1.637, 2.316, 7.056], [1.637, 6.946, 7.056], [1.637, 11.576, 7.056], [4.912, 2.316, 7.056], [4.912, 6.946, 7.056], [4.912, 11.576, 7.056], [0.0, 2.315, 8.716], [0.0, 6.945, 8.716], [0.0, 11.576, 8.716], [3.274, 2.315, 8.716], [3.274, 6.945, 8.716], [3.274, 11.576, 8.716], [0.0, 0.0, 8.716], [0.0, 4.63, 8.716], [0.0, 9.26, 8.716], [3.274, 0.0, 8.716], [3.274, 4.63, 8.716], [3.274, 9.26, 8.716], [1.644, 0.005, 10.382], [1.634, 4.632, 10.336], [1.633, 9.254, 10.382], [4.907, 0.006, 10.382], [4.908, 4.629, 10.336], [4.919, 9.255, 10.382], [1.642, 2.308, 10.332], [1.633, 6.946, 10.334], [1.64, 11.58, 10.356], [4.907, 2.314, 10.333], [4.917, 6.952, 10.332], [4.914, 11.57, 10.356], [-0.014, 2.341, 12.064], [-0.007, 6.915, 12.04], [-0.0, 11.566, 12.056], [3.267, 2.345, 12.04], [3.26, 6.92, 12.065], [3.273, 11.585, 12.056], [-0.011, 0.011, 11.861], [-0.007, 4.633, 11.81], [0.037, 9.236, 11.918], [3.311, 0.024, 11.918], [3.267, 4.628, 11.81], [3.263, 9.248, 11.861], [8.18, 2.263, 13.791], [11.979, 0.138, 14.954], [8.162, 6.398, 13.794], [11.436, 2.86, 13.793], [8.713, 9.12, 14.955], [11.455, 6.996, 13.791], [8.176, 11.964, 13.819], [11.45, 11.186, 13.817], [9.43, 3.799, 16.945], [12.651, 2.053, 17.293], [9.378, 7.209, 17.294], [12.704, 5.464, 16.946], [9.49, 10.88, 17.32], [12.502, 8.934, 16.85], [9.229, 0.331, 16.853], [12.765, 12.274, 17.32], [8.144, 2.028, 19.972], [11.418, 0.291, 19.972], [8.144, 5.5, 19.972], [11.418, 3.764, 19.972], [8.144, 8.973, 19.972], [11.418, 7.237, 19.972], [8.144, 12.446, 19.972], [11.418, 10.71, 19.972], [9.235, 3.764, 22.814], [12.509, 2.028, 22.814], [9.235, 7.237, 22.814], [12.509, 5.5, 22.814], [9.235, 10.71, 22.814], [12.509, 8.973, 22.814], [9.235, 0.291, 22.814], [12.509, 12.446, 22.814]]}, "work_of_adhesion_is_capped": "The calculated work to part is larger than the metal's own work of cohesion, so the work of adhesion is the latter. The work to part is the interface's, and a margin of under about 0.1 J/m² doesn't settle which would break first.", "notes_on_the_results": {"warnings": ["The first layer's atoms have moved sideways against one another by 0.6 Å in rms, so that layer has turned or rearranged under the rest of the film, and the results are for that structure.", "The film lies on a reconstruction that, when bare, is 0.27 J/m² above the other. The work to part assumes that the face has time to rebuild as it's bared, and would be 4.28 J/m² if it hadn't. A film that is laid cold may stay on the lower reconstruction, where it takes 3.25 J/m² to part.", "The face's reconstructions come from short searches, so the film or the bare face may prefer yet another."], "why_null": "work_to_part_by_PET_MAD_J_per_m2 and given_back_as_sides_relax_J_per_m2 weren't calculated for the slabs that give the work to part."}, "run_times": ["search of a film's placings with PET-MAD (92 atoms): 61 s on 16 vCPUs (AMD EPYC).", "r²SCAN+rVV10 relaxation of a slab, 5 runs (32 to 92 atoms): 37 to 431 s each on 16 vCPUs (AMD EPYC, Intel Xeon).", "r²SCAN+rVV10 single point of a bare slab, 2 runs (60 atoms): 29 to 30 s each on 16 vCPUs (AMD EPYC, Intel Xeon).", "r²SCAN+rVV10 single point of a bare film in the DFT code, 2 runs (32 atoms): 16 to 17 s each on 16 vCPUs (AMD EPYC, Intel Xeon).", "r²SCAN+rVV10 single point of a joined cell, 2 runs (92 atoms): 42 to 68 s each on 16 vCPUs (AMD EPYC, Intel Xeon).", "search of a film's placings with PET-MAD (92 atoms): 170 s on 16 vCPUs (AMD EPYC).", "r²SCAN+rVV10 relaxation of a joined cell (92 atoms): 255 s on 16 vCPUs (Intel Xeon).", "r²SCAN+rVV10 relaxation of a bare slab, 2 runs (60 atoms): 41 to 1,021 s each on 16 vCPUs (AMD EPYC, Intel Xeon).", "r²SCAN+rVV10 relaxation of a bare film in the DFT code, 2 runs (32 atoms): 63 to 128 s each on 16 vCPUs (Intel Xeon)."]}